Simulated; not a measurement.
{"formula": "CrB2O6", "space_group": "Ibam", "property": "Bader charges", "method": {"name": "r²SCAN, with Bader's analysis of the density", "program": "our DFT code", "known_error": "In our tests on over 100 crystals, our DFT code's and VASP's mean charges of an element differed by 0.01 e in the median, and by about 0.3 e at most, in perchlorates, where our DFT code's match a calculation with all the electrons."}, "notes": ["Sites are numbered by element in the order of the structure's list, and are given only where an element's atoms differ by 0.05 e or more.", "A Bader charge is not an oxidation state: in a salt it's usually smaller, and in an alloy it also counts how the atoms share the space.", "Our own script averages the atoms' charges, and gives any maximum of the density on a bond between two like atoms of a non-metal or metalloid to those atoms.", "The remaining notes are on the crystal's structure and ground state.", "The gap in r²SCAN is typically 20 to 30% too narrow, by our tests."], "values": {"mean_charges_e": {"Cr": 2.25, "B": 2.45, "O": -1.19}, "charges_of_unlike_sites_e": {"O1": -1.59, "O2": -0.99}, "mean_basin_volumes_Å3": {"Cr": 6.9, "B": 1.2, "O": 14.3}}, "structure": {"cell": {"a": 4.385, "b": 10.052, "c": 8.653}, "sites": [["Cr", "4a", 0, 0, 0.25], ["B", "8j", 0.1337, 0.1857, 0], ["O", "8j", 0.1833, 0.7979, 0], ["O", "16k", 0.2172, 0.0936, 0.139]], "relaxed_in": "r²SCAN", "starting_structure": "a calculated one from the Alexandria database"}, "ground_state": {"method": "r²SCAN", "program": "our DFT code", "energy_above_hull_meV_per_atom": 86, "magnetic_order": "none"}, "run_times": {"this_property": ["Our DFT code, r²SCAN single point with Bader charges (18 atoms, 288 k-points): 27 s on 4 vCPUs (AMD EPYC)."]}}